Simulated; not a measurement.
{"formula": "B4C", "space_group": "Cm", "property": "the gap and the moments in HISS, a hybrid with two range separations", "method": {"name": "a middle-range hybrid, starting from the crystal as relaxed in r²SCAN", "program": "dft", "run_in": "HISS", "in_general": "HISS has exact exchange only at middle range (Lucero et al., 2012). Spin–orbit coupling and zero-point motion are left out. Allowing for those, in our tests it usually beat HSE06 in main-group semiconductors above 1.5 eV (tetrahedral ones mostly within 0.3), copper and silver halides, and wide-gap ionic crystals, though there it stays too narrow. Narrower gaps were too wide, and transition-metal oxides' by up to 3 eV. The DFT code gives the levels and the moments, and our own scripts find the band edges among them.", "caveats": ["The authors of HISS fitted its three parameters partly to the band gaps of a small set of solids, and this crystal may have been among them.", "Real boron carbide has mostly B₁₁C icosahedra and C–B–C chains, and is rhombohedral because the C takes different places in different icosahedra. In this ordered monoclinic model it always takes the same."]}, "notes": ["The DFT code calculated the crystal as relaxed in r²SCAN, with no atom moved, in HISS, which has exact exchange only at middle range, on PBE: at most 36%, where two electrons are 0.8 Å apart, and none where they meet or are far apart."], "structure": {"cell": {"a": 8.753, "b": 5.594, "c": 5.045, "beta": 118.8}, "sites": [["B", "2a", 0, 0, 0], ["B", "2a", 0.1852, 0, 0.6568], ["B", "2a", 0.3834, 0, 0.6312], ["B", "2a", 0.6939, 0, 0.8083], ["B", "4b", 0.0249, 0.1625, 0.324], ["B", "4b", 0.1327, 0.2568, 0.1185], ["B", "4b", 0.2509, 0.2543, 0.5141], ["B", "4b", 0.3566, 0.161, 0.304], ["C", "2a", 0.1965, 0, 0.9944], ["C", "2a", 0.5729, 0, 0.9232], ["C", "2a", 0.8177, 0, 0.701]], "relaxed_in": "r²SCAN", "starting_structure": "a calculated one from the Materials Project"}, "values": {"band_gap_by_HISS_in_eV": 4.21, "excess_of_the_least_direct_gap_over_the_band_gap_by_HISS_in_eV": 0.27}, "notes_on_the_results": {"notes": ["Band gap (HISS): 4.21 eV, indirect, from the zone-boundary point k = (1, 0, 0) to the zone-boundary point k = (0.5, 0.5, 0). The least direct gap is 4.48 eV, at the zone-boundary point k = (1, 0, 0). r²SCAN's own gap is 3.22 eV, from the zone-boundary point k = (1, 0, 0) to the zone-boundary point k = (0, 0, 0.5), and its least direct gap is 3.48 eV. Here k is in the reciprocal axes of the conventional cell."]}, "run_times": {"this_calculation": ["HISS single point with band energies (15 atoms, 60 k-points, bands at 4 k-points): 72 s on 16 vCPUs (Intel Xeon)."]}}